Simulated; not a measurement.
{"formula": "YOAt", "space_group": "P4/nmm", "property": "effective masses", "method": {"name": "r²SCAN+rVV10 without spin–orbit coupling or phonons, as the bare bands' conductivity masses, averaged over each edge's carriers at 300 K", "program": "The DFT code and BoltzTraP2 26.3.1", "known_error": "Without spin–orbit coupling, masses in compounds of Tl, Pb, Bi, Po or At can be far off, and in our tests on two lead chalcogenides were about four times the measured ones or more."}, "notes": ["A carrier's mass is the harmonic mean over directions.", "The distance to the next band is the least at one k-point, among the states within 0.1 eV of the edge.", "Spin–orbit coupling on its heavy atoms can change the masses markedly.", "Coordinates of k are in the reciprocal axes of the conventional cell.", "The remaining notes are on the crystal's structure and ground state.", "Nearly all the compounds of At from which the hull is built are copies of like elements' compounds, so a missing competing phase is likelier than usual.", "Spin–orbit coupling, left out unless a result names it, is strong in At. In our r²SCAN tests it raised four astatides' formation energies by 0.2 eV per At atom, lowered KAtF₄'s by as much, and narrowed the astatides' gaps by up to 0.9 eV.", "The gap in r²SCAN+rVV10 is typically 20 to 30% too narrow, by our tests.", "With spin–orbit coupling a gap in r²SCAN+rVV10 is usually too narrow, so it needn't be nearer the real one than the gap without."], "caution": "Some of these results are doubtful; see the notes after them.", "values": {"electron_mass_mₑ": 1.6, "electron_masses_by_direction_mₑ": {"in the ab plane": 2.3, "along c": 0.96}, "electron_density_of_states_mass_mₑ": 4.7, "effective_density_of_conduction_states_at_300_K_per_cm3": 2.6e+20, "conduction_bottom_at": "M", "distance_to_the_next_conduction_band_eV": 0.0, "hole_mass_mₑ": 0.55, "hole_masses_by_direction_mₑ": {"in the ab plane": 0.38, "along c": 4.3}, "hole_density_of_states_mass_mₑ": 3.2, "effective_density_of_valence_states_at_300_K_per_cm3": 1.4e+20, "valence_top_at": "near k = (0.38, 0, 0)", "distance_to_the_next_valence_band_eV": 0.0}, "structure": {"origin_choice": 2, "cell": {"a": 3.963, "c": 9.478}, "sites": [["Y", "2c", 0.25, 0.25, 0.1122], ["O", "2a", 0.75, 0.25, 0], ["At", "2c", 0.25, 0.25, 0.6761]], "relaxed_in": "r²SCAN+rVV10", "starting_structure": "a guess, made by putting other elements into another crystal's structure, with its cell estimated from like compounds, by learned potentials and a fit to DFT's volumes"}, "ground_state": {"method": "r²SCAN+rVV10", "program": "dft", "energy_above_hull_meV_per_atom": 0, "magnetic_order": "none"}, "notes_on_the_results": {"notes": ["Two bands meet at the conduction bottom, to within 5 meV.", "With spin–orbit coupling the valence top is at Γ, so the holes' masses may differ from these."]}, "run_times": {"this_property": ["r²SCAN+rVV10 single point with band energies, 2 runs (6 atoms, 64 k-points): 7 s (bands at 2 k-points) and 13 s (bands at 50 k-points) on 4 vCPUs (Intel Xeon).", "r²SCAN+rVV10 single point with band energies, 5 runs (6 atoms, 64 k-points): from 5 s (bands at 249 k-points) to 16 s (bands at 320 k-points) on 16 vCPUs, summing to 52 s.", "BoltzTraP2, band interpolation and Boltzmann transport (6 atoms, 4 bands, 745 irreducible k-points): 23 s on 4 vCPUs (AMD EPYC).", "Together these used 17 vCPU-minutes."]}}